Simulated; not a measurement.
{"molecule": "Hf(OMe)4(SMe2)", "what": "The cross section and rate for the ionisation of (dimethyl sulfide)tetramethoxohafnium by electrons, with its polarisability, in the gas", "formula": "C6H18HfO4S", "ligands": {"OMe": "methoxo", "SMe2": "dimethyl sulfide"}, "about": "Each species is calculated as one molecule in vacuum, in its lowest form found. Molecules are chosen to fill series, and some have never been made.", "series": ["The ions of M(OMe)4(SMe2), in the gas", "The ions of Hf(SMe2)X4, in the gas", "The ions of Hf(OMe)4L (L neutral), in the gas"], "method": {"structure": "The lowest form found of the neutral, a singlet, from starts that the learned potential OrbMol-v2 proposed. It was relaxed in ωB97X-D3(BJ), in PySCF.", "cross_section": "The binary-encounter-Bethe (BEB) model of Kim and Rudd (Phys. Rev. A 50, 3954), a formula with no fitted constant, on the binding and kinetic energies of Hartree–Fock orbitals from PySCF 2.15.1. Those are in def2-TZVP. The level with the largest share (85%) of the orbital that ωB97X-D3(BJ)'s ion lacks is moved to ωB97M-V's vertical ionisation energy, as is any that lies above that, and the others keep Hartree–Fock's energies, which are often too deep. The rates depend strongly on those levels, so they're rougher than the peak. It's the total over all the ions that a collision gives, but leaves out excitation followed by autoionisation. Orbitals of like energies are listed together. Atoms beyond Ne have that basis uncontracted, and SBKJC core potentials, after Huo and Kim (Chem. Phys. Lett. 319, 576). Ionisation from those cores is left out.", "on_G₀W₀'s_levels": "The same sum, on ωB97X-D3(BJ)'s orbitals in that basis, with their binding energies from PySCF's G₀W₀ (density-fitted, by analytic continuation), and with no level moved. Each estimates a band of the photoelectron spectrum, without spin–orbit coupling, though beyond about 20 eV a real band often breaks up into satellites. Levels that DFT puts deeper than 40 eV only keep DFT's energies, and are marked so. A level's make-up is Löwdin's, in the free atoms' orbitals.", "dipole_and_polarisability": "ωB97M-V without its VV10 term, in PySCF, with all electrons in x2c-TZVPPall and diffuse functions. The polarisability is the electronic part alone, from the dipole in small static fields."}, "checks_against_measurements": ["On 1 measured peak cross section of a transition metal's compound, BEB on Hartree–Fock's levels is off by 0.30 Å² (2.0%), but that is too few to judge. BEB on G₀W₀'s levels is off by 9.7%.", "The rates, and the cross sections away from the peak, aren't checked.", "On 23 measured first photoelectron bands of transition metals' compounds (mostly closed shells), G₀W₀ is off by a mean of 0.25 eV (2.6%) and at most 0.7 eV, which passes the limit of 5% that was set beforehand. Their deeper levels aren't checked.", "On 16 measured polarisabilities (of hydrides, halides, three metallocenes and OsO4), ωB97M-V is off by a mean of 0.31 Å³ (3.6%), which passes the limit of 6% that was set beforehand, as do its trends. It had no case like this one, so this counts as unchecked."], "vertical_ionisation_energy_eV": {"ωB97M-V": 8.97, "PBE0-D3(BJ)": 8.43, "r²SCAN-D4": 7.99, "B2GP-PLYP-D3(BJ)": 8.94}, "Hartree–Fock_orbitals_[binding_eV,kinetic_eV,electrons]": [[10.1, 28.2, 2, "moved to the ionisation energy"], [11.2, 53.4, 6], [11.5, 48.9, 4], [11.8, 47.1, 2], [12.1, 46.5, 4], [12.6, 28.3, 2], [13.9, 29.2, 2], [15.5, 28.9, 2], [15.7, 39.9, 4], [16.1, 36.6, 10], [16.4, 42.4, 2], [16.5, 37.0, 8], [16.7, 37.2, 2], [17.0, 32.4, 2], [17.1, 28.1, 2], [22.3, 25.3, 2], [24.1, 43.1, 8], [26.1, 34.0, 2], [29.5, 22.0, 2], [34.9, 70.5, 8], [44.7, 43.3, 6], [81.0, 33.1, 2], [306.4, 436.0, 12], [558.1, 794.4, 8]], "BEB_cross_section_Å²": {"10 eV": 0.191, "12 eV": 0.824, "15 eV": 3.3, "20 eV": 9.28, "30 eV": 19.0, "50 eV": 27.6, "70 eV": 30.0, "100 eV": 29.8, "200 eV": 24.3, "500 eV": 14.5, "1000 eV": 8.89}, "its_peak": {"eV": 81, "Å²": 30.2}, "BEB_rate_coefficient_for_Maxwellian_electrons_m³_per_s": {"kT = 2 eV": {"value": 5.7e-16, "with_the_methods'_highest_and_lowest_ionisation_energies": [5.7e-16, 8.1e-16]}, "kT = 3 eV": {"value": 4.8e-15, "with_the_methods'_highest_and_lowest_ionisation_energies": [4.8e-15, 5.8e-15]}, "kT = 5 eV": {"value": 3.4e-14, "with_the_methods'_highest_and_lowest_ionisation_energies": [3.4e-14, 3.7e-14]}, "kT = 10 eV": {"value": 1.9e-13, "with_the_methods'_highest_and_lowest_ionisation_energies": [1.9e-13, 2e-13]}}, "on_G₀W₀'s_levels": {"G₀W₀_levels_[binding_eV,kinetic_eV,electrons,make-up]": [[9.2, 38.9, 2, "49% S 3p, 32% O 2p"], [9.7, 57.7, 4, "77% O 2p"], [9.8, 55.0, 2, "70% O 2p"], [10.1, 46.1, 2, "52% O 2p"], [10.4, 49.6, 4, "61% O 2p"], [10.7, 48.5, 4, "55% O 2p"], [11.9, 27.4, 2, "47% S 3p, 23% C 2p"], [13.1, 29.9, 2, "55% C 2p, 22% H 1s"], [14.4, 35.4, 4, "48% C 2p, 26% H 1s"], [14.4, 41.9, 2, "39% C 2p, 33% O 2p"], [14.7, 33.5, 2, "50% C 2p, 25% H 1s"], [14.8, 35.8, 10, "45% C 2p, 26% O 2p"], [15.0, 38.5, 2, "41% C 2p, 32% O 2p"], [15.1, 41.4, 6, "37% O 2p, 36% C 2p"], [15.2, 32.3, 2, "45% C 2p, 21% H 1s"], [15.7, 27.1, 4, "49% C 2p, 24% H 1s"], [19.9, 26.6, 2, "29% S 3s, 24% H 1s"], [21.4, 45.0, 8, "36% C 2s, 32% H 1s"], [23.1, 34.9, 2, "52% C 2s, 35% H 1s"], [25.8, 21.8, 2, "37% S 3s, 32% C 2s"], [29.5, 70.6, 8, "62% O 2s"], [40.5, 43.0, 6, "95% Hf 5p", "DFT's"], [72.5, 33.6, 2, "97% Hf 5s", "DFT's"], [280.4, 435.6, 12, "99% C 1s", "DFT's"], [521.9, 793.8, 8, "100% O 1s", "DFT's"]], "BEB_cross_section_Å²": {"10 eV": 0.187, "12 eV": 1.82, "15 eV": 4.98, "20 eV": 12.7, "30 eV": 23.7, "50 eV": 32.9, "70 eV": 35.1, "100 eV": 34.5, "200 eV": 27.7, "500 eV": 16.5, "1000 eV": 10.0}, "its_peak": {"eV": 77, "Å²": 35.2}, "BEB_rate_coefficient_for_Maxwellian_electrons_m³_per_s": {"kT = 2 eV": 9.2e-16, "kT = 3 eV": 7.3e-15, "kT = 5 eV": 4.7e-14, "kT = 10 eV": 2.4e-13}, "agreement": "Its first level, at 9.25 eV, is 3% above ωB97M-V's vertical ionisation energy. Its peak is 17% above that on Hartree–Fock's levels, and its rate at kT = 3 eV is 51% above theirs."}, "in_ωB97M-V": {"dipole_moment_D": 1.77, "mean_polarisability_Å³": 23.5}, "atoms_in_ωB97X-D3(BJ)_Å": "Hf 0.000 0.000 0.000; C -0.449 0.624 3.206; O 0.011 0.435 1.907; H -0.189 1.633 3.575; H -1.549 0.511 3.267; H -0.001 -0.112 3.899; C 3.164 -0.927 -0.196; O 1.817 -0.595 -0.314; H 3.785 -0.294 -0.856; H 3.520 -0.789 0.842; H 3.336 -1.981 -0.479; C -0.767 -2.828 -1.239; O -0.989 -1.581 -0.645; H -1.168 -3.641 -0.606; H 0.311 -3.020 -1.399; H -1.271 -2.890 -2.222; C 0.809 2.166 -2.150; O -0.052 1.554 -1.230; H 1.785 1.648 -2.207; H 1.000 3.219 -1.869; H 0.366 2.165 -3.163; C -2.507 2.548 0.607; S -2.667 0.780 0.343; C -3.236 0.750 -1.357; H -2.087 2.687 1.613; H -3.490 3.036 0.554; H -1.815 2.966 -0.136; H -2.522 1.295 -1.990; H -4.243 1.184 -1.435; H -3.259 -0.305 -1.659", "run_times": ["ωB97X-D3(BJ) relaxations of a neutral species, with its vibrations, and its single points in four functionals and with spin–orbit coupling, and its ions at that structure, its Hartree–Fock orbitals and its dipole in small fields, in PySCF (30 atoms): 3,659 s on 16 vCPUs (AMD EPYC).", "ωB97X-D3(BJ) single points of a neutral and its cation, with the neutral's Hartree–Fock orbitals and G0W0 levels, in PySCF (30 atoms): 636 s on 16 vCPUs (AMD EPYC)."]}